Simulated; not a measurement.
{"formula": "SrEu(CN2)Br2", "space_group": "Cm", "property": "relaxed structure and formation energy", "method": {"name": "r²SCAN", "program": "dft", "known_error": "On compounds other than oxides and halides in our tests, it missed measured formation enthalpies by 0.06 eV per atom and volumes by 1.6% on average. Its competing phases and elements may have used any of our builds. Put on one zero, their energies agreed within 0.13 meV per atom in nine of ten, but about one magnetic run in fifty ended in another state."}, "notes": ["A learned potential took the relaxation's first steps, and DFT finished it. No distortion of lower symmetry was looked for, except any that an order of spins or orbitals brings, so the crystal may be unstable against one.", "The hull is built from a list of measured and predicted phases of these elements, in the same method. Most of those were relaxed by a learned potential and then loosely by DFT, which in a few left the potential's cell as it was.", "A label such as N1 counts that element's sites, in the structure's order.", "Our list of phases has no other structure of this formula, so none was compared.", "r²SCAN can make the volume of a compound of divalent Eu 5% too small.", "r²SCAN can choose the wrong magnetic order, or give one to a crystal that really has none."], "caution": "Some of these results are doubtful; see the notes after them.", "values": {"formation_energy_eV_per_atom": -1.6, "energy_above_hull_meV_per_atom": 1, "cohesive_energy_eV_per_atom": 5.0, "band_gap_eV": 1.28, "gap_is_direct": false, "least_direct_gap_eV": 1.35, "density_g_per_cm3": 4.59, "volume_Å3_per_atom": 22.73, "magnetic_order": "ferromagnetic", "kind_of_order_is_decided_in_this_method": false, "net_moment_μB_per_formula_unit": 7.0, "dimensions_of_bonding": 3, "is_polar": true, "nearest_neighbours_Å": {"C–N": 1.23, "Eu–N": 2.61, "Sr–N": 2.63, "Eu–Br": 3.1, "Sr–Br": 3.12}, "neighbours": {"Sr": "3 N (2 at 2.63 and 1 at 2.65 Å) and 4 Br (3 at 3.12 and 1 at 3.26 Å)", "Eu": "3 N (2 at 2.61 and 1 at 2.62 Å) and 4 Br (1 at 3.10, 2 at 3.11 and 1 at 3.22 Å)", "C": "2 N at 1.23 Å (180° apart)", "N1": "1 C at 1.23 Å, 1 Eu at 2.62 Å and 2 Sr at 2.63 Å", "N2": "1 C at 1.23 Å, 2 Eu at 2.61 Å and 1 Sr at 2.65 Å", "Br1": "3 Eu (1 at 3.10 and 2 at 3.11 Å) and 1 Sr at 3.26 Å", "Br2": "3 Sr at 3.12 Å and 1 Eu at 3.22 Å"}, "shortest_distances_of_other_pairs_Å": {"Eu–C": 3.34, "Sr–C": 3.35, "Sr–Eu": 3.97}, "lowest_mixture_of_other_formulas": [{"formula": "Eu2(CN2)Br2", "space_group": "C2/m", "share_of_atoms": 0.5, "formation_energy_eV_per_atom": -1.568, "structure_is_from": "Alexandria"}, {"formula": "Sr2(CN2)Br2", "space_group": "C2/m", "share_of_atoms": 0.5, "formation_energy_eV_per_atom": -1.634, "structure_is_from": "OQMD"}], "energy_above_that_mixture_meV_per_atom": 1}, "structure": {"cell": {"a": 9.924, "b": 4.312, "c": 7.496, "beta": 97.33}, "sites": [["Sr", "2a", 0, 0, 0], ["Eu", "2a", 0.3622, 0, 0.5709], ["C", "2a", 0.6807, 0, 0.7833], ["N", "2a", 0.5664, 0, 0.8305], ["N", "2a", 0.7951, 0, 0.7359], ["Br", "2a", 0.0528, 0, 0.4387], ["Br", "2a", 0.3104, 0, 0.1374]], "relaxed_in": "r²SCAN", "before_relaxation": {"source": "a calculated one from the Open Quantum Materials Database", "space_group": "Cm", "cell": {"a": 9.866, "b": 4.256, "c": 7.425, "beta": 97.59}, "sites": [["Sr", "2a", 0, 0, 0], ["Eu", "2a", 0.3629, 0, 0.5695], ["C", "2a", 0.6802, 0, 0.7765], ["N", "2a", 0.5645, 0, 0.8245], ["N", "2a", 0.7959, 0, 0.7284], ["Br", "2a", 0.0525, 0, 0.437], ["Br", "2a", 0.3094, 0, 0.1391]]}}, "notes_on_the_results": {"notes": ["Through its 3 N and 4 Br, Sr shares edges with 2 Sr and 5 Eu, and corners with 4 Sr. Through its 3 N and 4 Br, Eu shares edges with 5 Sr and 2 Eu, and corners with 4 Eu. That count leaves out C.", "The formation energy is relative to fcc Sr (ferromagnetic in r²SCAN, unlike the real metal; the moments lower that metal by about 8 meV per Sr atom), distorted bcc Eu (antiferromagnetic in r²SCAN), graphite, N₂ molecules and solid Br₂.", "The magnetic order is undecided, since the lowest states are too close to rank with confidence.", "The gap depends on the order: in r²SCAN and on the same k-points, another state, with opposed spins and no net moment, has a gap that is 0.09 eV wider.", "The band gap is indirect, from the zone-boundary point k = (1, 0, 0) to Γ. Both edges of the gap belong to the majority spin. The least direct gap within one spin lies at Γ. r²SCAN puts europium's filled 4f states too high, so the real gap may be much wider than r²SCAN's. Here k is in the reciprocal axes of the conventional cell."]}, "run_times": {"relaxation_and_ground_state": ["The learned potential PET-OMat, first guess at the structure, which DFT may not use (7 atoms): 8 s on 4 vCPUs (Intel Xeon).", "r²SCAN single point, 11 runs (spin-polarised): from 7 s (7 atoms, 48 k-points, light settings) to 26 s (7 atoms, 240 k-points) on 4 vCPUs (AMD EPYC), summing to 2.4 min.", "r²SCAN single point, 3 runs (spin-polarised): from 13 s (7 atoms, 288 k-points) to 40 s (28 atoms, 72 k-points) on 16 vCPUs, summing to 69 s.", "r²SCAN relaxation (7 atoms, 72 k-points, spin-polarised, 5 steps): 9 s on 16 vCPUs (AMD EPYC).", "r²SCAN single point with band energies, 2 runs (7 atoms, 288 k-points, spin-polarised): 14 s (bands at 16 k-points) and 19 s (bands at 125 k-points) on 16 vCPUs (AMD EPYC).", "Together these used 40 vCPU-minutes."]}}